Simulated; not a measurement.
{"series": "Splitting the dimer of MBr3, in the gas", "what_changes": "the central atom, M", "about": "These values are gathered from the members' own records, and the series may have further members that aren't given here. A pair of members is compared in the methods that have both. The methods disagree on it if two put it in opposite orders, each by more than any stated margin, and it's otherwise too close to tell if one is within that margin. Signs are counted likewise. A percentage is null where the mean size is within the margin. Agreement between methods doesn't show that they're right.", "quantities": [{"quantity": "the reaction's enthalpy at 298 K, in kJ/mol", "methods_and_checks": ["Single points, in Gaussian bases, on PBE0-D3(BJ) structures, with shared vibrational and spin–orbit terms. CCSD(T) is in a triple-zeta basis, with MP2's correction to quadruple zeta. A member may never have been made. The check that follows covers only the members that are marked as within it. On 20 measured enthalpies of splitting dimers (halides of Li, Na, K, Al, Ga, In, Sn and Fe, and Al2Me6), ωB97M-V is off by a mean of 5 kJ/mol (3.1%), and passes the marks that were set beforehand."], "members": [{"member": "ScBr3", "note": "The dimer is bridged by 2 Br.", "ωB97M-V": 189.0, "PBE0-D3(BJ)": 191.2, "r²SCAN-D4": 186.5, "ωB97M(2)": 200.6, "CCSD(T)": 209.0}, {"member": "YBr3", "note": "The dimer is bridged by 2 Br.", "ωB97M-V": 201.3, "PBE0-D3(BJ)": 200.4, "r²SCAN-D4": 198.6, "ωB97M(2)": 207.7, "CCSD(T)": 212.5}, {"member": "LaBr3", "note": "The dimer is bridged by 3 Br.", "ωB97M-V": 199.2, "PBE0-D3(BJ)": 188.8, "r²SCAN-D4": 182.5, "ωB97M(2)": 205.0, "CCSD(T)": 207.3}, {"member": "LuBr3", "note": "The dimer is bridged by 2 Br.", "ωB97M-V": 209.6, "PBE0-D3(BJ)": 209.7, "r²SCAN-D4": 213.3, "ωB97M(2)": 220.0, "CCSD(T)": 219.1}, {"member": "BBr3", "note": "The lowest dimer found is a loose pair, with no bonded bridge.", "ωB97M-V": 10.4, "PBE0-D3(BJ)": 10.9, "r²SCAN-D4": 7.6, "ωB97M(2)": 9.4, "CCSD(T)": 11.2}, {"member": "AlBr3", "note": "It's within the check. The dimer is bridged by 2 Br.", "ωB97M-V": 116.5, "PBE0-D3(BJ)": 123.9, "r²SCAN-D4": 114.0, "ωB97M(2)": 113.7, "CCSD(T)": 115.7}, {"member": "GaBr3", "note": "It's within the check. The dimer is bridged by 2 Br.", "ωB97M-V": 81.8, "PBE0-D3(BJ)": 87.4, "r²SCAN-D4": 83.6, "ωB97M(2)": 84.2, "CCSD(T)": 85.5}, {"member": "InBr3", "note": "It's within the check. The dimer is bridged by 2 Br.", "ωB97M-V": 110.6, "PBE0-D3(BJ)": 110.5, "r²SCAN-D4": 110.8, "ωB97M(2)": 114.1, "CCSD(T)": 113.7}, {"member": "SbBr3", "note": "The lowest dimer found is a loose pair, with no bonded bridge.", "ωB97M-V": 28.2, "PBE0-D3(BJ)": 31.1, "r²SCAN-D4": 23.1, "ωB97M(2)": 28.0, "CCSD(T)": 29.2}, {"member": "BiBr3", "note": "The dimer is bridged by 2 Br.", "ωB97M-V": 45.8, "PBE0-D3(BJ)": 48.6, "r²SCAN-D4": 41.8, "ωB97M(2)": 47.1, "CCSD(T)": 47.1}], "agreement": {"margin": 4.0, "all methods": {"on_each_member's_sign": {"agree": 10, "disagree": 0}, "on_each_pair's_order": {"agree": 41, "disagree": 0, "too_close_to_tell": 4}}, "PBE0-D3(BJ) against ωB97M-V": {"on_each_member's_sign": {"agree": 10, "disagree": 0}, "on_each_pair's_order": {"agree": 43, "disagree": 0, "too_close_to_tell": 2}, "mean_difference": 1.01, "mean_absolute_difference_as_percent_of_the_mean_size": 2.8, "mean_absolute_difference_in_changes_between_members_as_percent_of_their_mean_size": 5.6}, "r²SCAN-D4 against ωB97M-V": {"on_each_member's_sign": {"agree": 10, "disagree": 0}, "on_each_pair's_order": {"agree": 42, "disagree": 0, "too_close_to_tell": 3}, "mean_difference": -3.06, "mean_absolute_difference_as_percent_of_the_mean_size": 3.5, "mean_absolute_difference_in_changes_between_members_as_percent_of_their_mean_size": 6.2}, "ωB97M(2) against ωB97M-V": {"on_each_member's_sign": {"agree": 10, "disagree": 0}, "on_each_pair's_order": {"agree": 43, "disagree": 0, "too_close_to_tell": 2}, "mean_difference": 3.74, "mean_absolute_difference_as_percent_of_the_mean_size": 3.8, "mean_absolute_difference_in_changes_between_members_as_percent_of_their_mean_size": 6.3}, "CCSD(T) against ωB97M-V": {"on_each_member's_sign": {"agree": 10, "disagree": 0}, "on_each_pair's_order": {"agree": 41, "disagree": 0, "too_close_to_tell": 4}, "mean_difference": 5.79, "mean_absolute_difference_as_percent_of_the_mean_size": 5.0, "mean_absolute_difference_in_changes_between_members_as_percent_of_their_mean_size": 7.9}}}]}